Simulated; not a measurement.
{"material": "amorphous SiO₂/largely crystalline HfO₂ with an oxide layer of 75% Na and 25% Ga", "family": "dipole layers between amorphous silica and largely crystalline hafnia", "design": {"dopant": "Ga", "codopant": "Na", "share": 75}, "added_cations_1e14_per_cm2": {"Ga": 1.81, "Na": 5.44}, "method": "Learned potentials made this structure. NEP89 quenched the two films, and PET-MAD relaxed them, and then, with every mass set to 25 u, melted the middle of the stack at 5000 K, held it at 3200 K for 4.5 ps, cooled it to 1400 K in 9 ps and then to 100 K, and relaxed it. r²SCAN at 500 eV (PAW, Γ point, dipole correction) then relaxed it for up to 12 steps, towards 0.12 eV/Å. Atoms tagged 0 stayed where the potentials put them, and those tagged 2 moved as one body. The undoped stacks' and crystalline oxides' values were calculated beforehand in the DFT code, with the same PAW files. A threshold shift is the vacuum step of a blank, which is the same stack with a layer of HfO₂, less this stack's.", "check_against_measurements": "This method missed its check: for six elements, differences between mean shifts were 0.32 V off, where 0.25 was allowed and predicting no change gives 0.44. That supports a large change's direction, and not its size. The other quantities are unchecked. No measured shift was compared for Ga. No measured shift was compared for Na.", "limits": "There is no silicon channel, gate metal or fixed charge, and the layer was put at the interface by hand. The potentials have no explicit long-range electrostatics. PET-MAD's energies favour large dipoles more than r²SCAN's do, so it probably exaggerates differences between layers. The slab's free faces can set its gap. The melt's height is fixed by an assumed volume for each oxide, which the added thickness mostly repeats.", "note": "This is one small glass. Its step scatters from glass to glass by 0.6 to 1.2 V, depending on the layer, so only the mean of many is a prediction. A state's shares are as the DFT code divides it among the atoms, and another division would give other shares.", "zero_of_the_shifts": "The blank only adds HfO₂ to HfO₂, which should shift nothing, yet its vacuum step lies 0.26 ± 0.05 V from that of the stack with no layer, for an unknown cause. So the zero of these shifts is unsure by about that much, and those from the blank were mostly more negative than the measured ones.", "threshold_shift_of_all_cells_V": {"mean": -1.174, "standard_error": 0.081, "cells": 125, "mean_from_the_stack_with_no_layer": -0.91}, "r2SCAN": {"vacuum_step_hafnia_less_silica_eV": -0.737, "slab_gap_eV": 4.167, "highest_filled_state_shares": {"O": 0.93, "Si": 0.05, "Hf": 0.0, "Ga": 0.0, "Na": 0.02}, "lowest_empty_state_shares": {"O": 0.39, "Si": 0.0, "Hf": 0.6, "Ga": 0.0, "Na": 0.0}, "threshold_shift_V": -0.602, "largest_force_left_eV_per_angstrom": 0.071, "dopants": {"Ga": {"effective_coordination_number": 4.89, "oxygen_bond_angstrom": 1.926, "share_of_its_oxygens_on_Si": 0.4, "share_of_its_oxygens_on_Hf": 0.8}, "Na": {"effective_coordination_number": 3.8, "oxygen_bond_angstrom": 2.391, "share_of_its_oxygens_on_Si": 0.67, "share_of_its_oxygens_on_Hf": 0.43}}, "Si_O_Si_bridges": 44, "oxygens_on_one_Si": 9, "O_O_bonds": 0}, "structure_from_the_learned_potentials": {"cell_angstrom": [10.5, 10.5, 29.0], "elements": "O Si O O O O Si O O O Si O O O Si O O Si O Si O Si O O O Si O Si Si O Si Si O O O O Si O O O O O Si O O O O O Si Si Si Si O O O O O O O O Si O O Si Si Si O O Si O Si O Hf O O O Hf Hf Hf O O O Hf Hf O O O Hf Hf O O Hf O O O O Hf O O Hf Hf Hf O O O O O O Hf O Hf O O O O O Hf O Hf Hf O Hf O Hf O O O O O O Hf O Hf O O O O O Hf Hf O O O O Ga O O Na Na Na O O Na Na O Na Ga O", "tags": "10101111011001011011101010001011110111000010000100101010010000010110110022222221112212211212111112211222112221112121212121212121221122121211121111111111111111", "positions_angstrom": [[3.526, 3.659, 14.2], [9.276, 6.598, 9.216], [1.194, 10.189, 10.6], [2.996, 5.014, 5.499], [8.783, 3.382, 13.587], [9.293, 0.712, 10.682], [10.083, 6.956, 13.894], [0.165, 0.13, 13.046], [1.563, 6.036, 7.23], [8.831, 6.765, 10.778], [0.173, 0.654, 11.487], [9.256, 2.443, 7.784], [2.486, 1.594, 9.224], [5.869, 0.422, 10.921], [8.118, 1.306, 7.673], [7.509, 1.805, 11.945], [7.452, 4.914, 12.076], [5.619, 5.34, 8.77], [10.271, 1.641, 15.233], [2.641, 0.309, 10.208], [9.988, 5.534, 13.034], [3.418, 9.474, 7.754], [5.066, 0.648, 13.546], [8.483, 7.932, 8.698], [6.216, 3.17, 13.984], [4.455, 5.193, 6.202], [5.246, 6.572, 5.84], [1.819, 4.564, 6.567], [4.807, 3.697, 13.248], [4.248, 5.209, 7.86], [0.182, 0.144, 14.683], [0.697, 3.588, 10.707], [4.719, 2.724, 11.95], [9.595, 3.916, 11.028], [0.328, 7.123, 9.163], [6.504, 7.322, 11.844], [7.548, 2.337, 13.438], [1.675, 4.619, 11.353], [0.644, 3.569, 9.071], [4.739, 2.2, 7.916], [10.146, 8.079, 6.789], [4.772, 8.794, 7.178], [8.062, 7.932, 11.73], [6.522, 4.073, 8.251], [7.016, 1.912, 6.639], [3.622, 9.763, 9.356], [6.17, 6.789, 8.298], [3.396, 0.515, 11.594], [5.922, 2.996, 7.16], [5.887, 7.631, 6.925], [7.594, 0.651, 10.706], [8.675, 8.676, 7.272], [1.57, 7.652, 17.249], [8.685, 10.321, 7.321], [0.883, 2.121, 11.453], [0.257, 4.085, 6.464], [2.465, 3.141, 7.088], [8.827, 7.82, 13.156], [2.119, 8.528, 7.607], [7.323, 1.287, 9.088], [10.026, 3.853, 7.917], [3.101, 0.407, 7.02], [5.366, 3.873, 5.9], [6.122, 5.743, 11.786], [0.922, 7.451, 7.669], [8.973, 4.485, 12.378], [4.556, 0.697, 18.177], [9.201, 5.213, 8.318], [4.854, 1.085, 12.007], [5.468, 5.422, 10.34], [3.167, 1.871, 7.768], [7.318, 8.254, 6.435], [9.652, 2.47, 21.971], [8.297, 9.473, 23.432], [3.047, 5.969, 23.441], [8.297, 5.969, 23.433], [9.665, 5.968, 21.964], [6.996, 4.217, 23.07], [9.665, 9.471, 21.962], [6.691, 4.477, 18.168], [5.512, 9.688, 16.185], [4.894, 5.587, 16.07], [1.75, 7.719, 23.071], [7.002, 7.72, 23.062], [1.869, 2.391, 18.947], [8.239, 0.733, 21.481], [5.847, 2.472, 23.499], [2.676, 4.167, 19.442], [8.341, 7.878, 19.318], [2.989, 4.212, 21.49], [7.112, 9.74, 19.069], [1.742, 0.721, 23.078], [1.014, 7.566, 13.654], [9.592, 7.78, 17.788], [6.614, 7.383, 18.34], [9.492, 9.756, 15.48], [5.69, 0.965, 15.408], [0.595, 2.47, 23.501], [5.518, 4.217, 21.686], [5.416, 9.27, 18.12], [5.532, 2.578, 18.23], [4.413, 5.97, 21.969], [0.269, 4.217, 21.688], [5.857, 5.975, 23.491], [9.585, 4.456, 17.652], [7.125, 1.457, 16.999], [3.001, 7.722, 21.487], [5.517, 0.724, 21.686], [4.4, 2.471, 21.978], [4.088, 9.334, 19.833], [2.955, 0.746, 19.398], [4.085, 7.718, 17.787], [5.858, 9.468, 23.492], [7.094, 2.346, 19.478], [5.528, 7.721, 21.675], [9.834, 6.427, 15.424], [6.996, 0.722, 23.07], [9.568, 2.505, 19.857], [4.412, 9.471, 21.97], [0.324, 9.313, 17.241], [3.038, 2.472, 23.459], [2.657, 7.695, 19.15], [8.24, 4.211, 21.482], [8.423, 4.106, 19.28], [0.606, 5.973, 23.495], [1.824, 4.658, 16.356], [3.046, 9.473, 23.443], [9.679, 0.563, 17.745], [0.269, 0.724, 21.687], [2.988, 0.733, 21.492], [5.228, 5.94, 17.963], [1.727, 9.702, 18.78], [1.744, 4.217, 23.077], [8.289, 2.472, 23.45], [4.733, 2.504, 16.267], [0.279, 7.72, 21.678], [4.246, 2.52, 19.911], [8.252, 7.722, 21.477], [8.434, 0.783, 19.353], [0.429, 5.905, 17.098], [9.49, 9.502, 19.91], [0.605, 9.467, 23.494], [4.037, 4.136, 17.996], [1.422, 10.048, 15.575], [3.66, 4.188, 15.987], [4.083, 6.004, 19.785], [7.77, 9.384, 11.088], [7.874, 4.931, 15.853], [1.316, 6.785, 11.502], [2.673, 8.149, 15.095], [7.606, 1.124, 14.514], [1.553, 5.823, 19.05], [0.514, 2.611, 17.159], [5.594, 8.813, 10.221], [9.021, 5.987, 19.859], [1.422, 4.029, 13.584], [8.712, 0.932, 16.11], [5.018, 5.267, 12.841]]}, "structure_after_r2SCAN": {"cell_angstrom": [10.5, 10.5, 29.0], "elements": "O Si O O O O Si O O O Si O O O Si O O Si O Si O Si O O O Si O Si Si O Si Si O O O O Si O O O O O Si O O O O O Si Si Si Si O O O O O O O O Si O O Si Si Si O O Si O Si O Hf O O O Hf Hf Hf O O O Hf Hf O O O Hf Hf O O Hf O O O O Hf O O Hf Hf Hf O O O O O O Hf O Hf O O O O O Hf O Hf Hf O Hf O Hf O O O O O O Hf O Hf O O O O O Hf Hf O O O O Ga O O Na Na Na O O Na Na O Na Ga O", "tags": "10101111011001011011101010001011110111000010000100101010010000010110110022222221112212211212111112211222112221112121212121212121221122121211121111111111111111", "positions_angstrom": [[3.414, 3.66, 14.094], [9.276, 6.598, 9.216], [1.162, 10.178, 10.537], [2.996, 5.014, 5.499], [8.705, 3.437, 13.558], [9.256, 0.691, 10.665], [10.027, 6.999, 13.822], [0.161, 0.096, 12.98], [1.563, 6.036, 7.23], [8.784, 6.772, 10.757], [0.146, 0.64, 11.436], [9.256, 2.443, 7.784], [2.486, 1.594, 9.224], [5.826, 0.451, 10.89], [8.118, 1.306, 7.673], [7.477, 1.849, 11.889], [7.396, 4.919, 12.001], [5.619, 5.34, 8.77], [10.217, 1.667, 15.101], [2.615, 0.3, 10.191], [9.925, 5.579, 12.964], [3.418, 9.474, 7.754], [5.023, 0.704, 13.492], [8.483, 7.932, 8.698], [6.131, 3.209, 13.904], [4.455, 5.193, 6.202], [5.246, 6.572, 5.84], [1.819, 4.564, 6.567], [4.714, 3.718, 13.172], [4.248, 5.209, 7.86], [0.147, 0.158, 14.608], [0.674, 3.586, 10.709], [4.656, 2.755, 11.863], [9.568, 3.917, 11.006], [0.328, 7.123, 9.163], [6.459, 7.334, 11.822], [7.473, 2.389, 13.377], [1.653, 4.601, 11.375], [0.644, 3.569, 9.071], [4.739, 2.2, 7.916], [10.146, 8.079, 6.789], [4.772, 8.794, 7.178], [8.012, 7.953, 11.685], [6.522, 4.073, 8.251], [7.016, 1.912, 6.639], [3.622, 9.763, 9.356], [6.17, 6.789, 8.298], [3.347, 0.51, 11.585], [5.922, 2.996, 7.16], [5.887, 7.631, 6.925], [7.555, 0.661, 10.686], [8.675, 8.676, 7.272], [1.423, 7.687, 17.15], [8.685, 10.321, 7.321], [0.848, 2.106, 11.416], [0.257, 4.085, 6.464], [2.465, 3.141, 7.088], [8.783, 7.876, 13.101], [2.119, 8.528, 7.607], [7.323, 1.287, 9.088], [10.026, 3.853, 7.917], [3.101, 0.407, 7.02], [5.366, 3.873, 5.9], [6.068, 5.761, 11.763], [0.922, 7.451, 7.669], [8.919, 4.513, 12.331], [4.398, 0.761, 18.028], [9.201, 5.213, 8.318], [4.803, 1.119, 11.955], [5.4, 5.438, 10.327], [3.167, 1.871, 7.768], [7.318, 8.254, 6.435], [9.462, 2.538, 21.82], [8.107, 9.542, 23.28], [2.856, 6.038, 23.29], [8.106, 6.037, 23.282], [9.474, 6.036, 21.813], [6.805, 4.285, 22.919], [9.474, 9.539, 21.811], [6.526, 4.544, 18.024], [5.385, 9.714, 16.072], [4.715, 5.671, 15.924], [1.56, 7.787, 22.92], [6.812, 7.788, 22.911], [1.716, 2.443, 18.795], [8.048, 0.802, 21.33], [5.657, 2.54, 23.348], [2.512, 4.214, 19.298], [8.173, 7.944, 19.174], [2.798, 4.28, 21.339], [6.943, 9.79, 18.962], [1.552, 0.79, 22.927], [0.97, 7.589, 13.612], [9.438, 7.825, 17.665], [6.458, 7.448, 18.176], [9.427, 9.787, 15.371], [5.611, 1.007, 15.359], [0.404, 2.538, 23.349], [5.327, 4.285, 21.535], [5.262, 9.319, 18.001], [5.373, 2.657, 18.125], [4.222, 6.038, 21.817], [0.078, 4.285, 21.537], [5.666, 6.043, 23.34], [9.423, 4.507, 17.518], [7.046, 1.455, 16.936], [2.811, 7.79, 21.336], [5.326, 0.792, 21.535], [4.21, 2.539, 21.826], [3.931, 9.4, 19.694], [2.796, 0.804, 19.249], [3.92, 7.785, 17.65], [5.668, 9.536, 23.341], [6.914, 2.417, 19.368], [5.337, 7.789, 21.523], [9.714, 6.475, 15.334], [6.805, 0.791, 22.919], [9.389, 2.568, 19.702], [4.222, 9.54, 21.819], [0.19, 9.344, 17.159], [2.848, 2.541, 23.308], [2.507, 7.749, 19.032], [8.049, 4.279, 21.331], [8.25, 4.174, 19.141], [0.415, 6.041, 23.344], [1.678, 4.688, 16.225], [2.856, 9.541, 23.291], [9.569, 0.628, 17.621], [0.078, 0.792, 21.536], [2.797, 0.802, 21.341], [5.064, 6.017, 17.81], [1.579, 9.743, 18.686], [1.554, 4.285, 22.926], [8.099, 2.54, 23.299], [4.656, 2.576, 16.153], [0.089, 7.788, 21.527], [4.069, 2.591, 19.764], [8.062, 7.79, 21.326], [8.255, 0.852, 19.184], [0.293, 5.939, 16.999], [9.324, 9.571, 19.749], [0.414, 9.535, 23.343], [3.874, 4.206, 17.85], [1.361, 10.077, 15.534], [3.529, 4.232, 15.866], [3.92, 6.066, 19.637], [7.704, 9.396, 11.04], [7.768, 5.036, 15.768], [1.38, 6.768, 11.509], [2.654, 8.154, 15.122], [7.528, 1.172, 14.446], [1.39, 5.863, 18.929], [0.355, 2.666, 17.044], [5.542, 8.83, 10.242], [8.853, 6.051, 19.714], [1.262, 4.017, 13.636], [8.644, 0.968, 15.985], [4.953, 5.296, 12.808]]}, "run_times": ["melt and quench of 2 cells with the learned potential PET-MAD, 64 runs (158 atoms): 2,685 to 6,241 s each on 4 vCPUs (AMD EPYC, Intel Xeon).", "r²SCAN relaxation, 125 runs (158 atoms): 138 to 780 s each on 16 vCPUs (AMD EPYC, Intel Xeon).", "HSE06 single point, 4 runs (158 atoms): 514 to 1,085 s each on 16 vCPUs (AMD EPYC, Intel Xeon)."]}